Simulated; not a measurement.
{"formula": "Mg3(PO4)2·22H2O", "space_group": "P-1", "property": "spin–orbit splittings at the band edges", "method": {"name": "r²SCAN with spin–orbit coupling", "program": "dft", "known_error": "In our tests on 11 semiconductors with no atom heavier than tellurium, r²SCAN's split-off energies were typically 5% under the measured ones (in Carrier and Wei, arXiv:cond-mat/0403409), while its gaps are usually too narrow, and its spin splittings have had only one test against measurement (Sakano et al., arXiv:1205.3005)."}, "notes": ["The bands, and so the gap, were made self-consistent with spin–orbit coupling, with no atom moved.", "The crystal has an inversion, which with time reversal keeps every level twofold, so no band's spins are split.", "Coordinates of k are in the reciprocal axes of the conventional cell.", "The remaining notes are on the crystal's structure and ground state.", "In a crystal of molecules, the gap in r²SCAN+rVV10 was typically 35 to 45% narrower than by G₀W₀ in our tests."], "structure": {"cell": {"a": 6.865, "b": 6.853, "c": 15.816, "alpha": 87.81, "beta": 99.05, "gamma": 119.83}, "sites": [["Mg", "1a", 0, 0, 0], ["Mg", "2i", 0.2325, 0.3157, 0.3493], ["H", "2i", 0.0072, 0.7755, 0.5212], ["H", "2i", 0.0077, 0.8151, 0.3784], ["H", "2i", 0.0837, 0.0483, 0.7404], ["H", "2i", 0.0973, 0.6673, 0.7726], ["H", "2i", 0.1399, 0.5572, 0.2273], ["H", "2i", 0.1361, 0.9287, 0.2554], ["H", "2i", 0.1402, 0.2718, 0.151], ["H", "2i", 0.1966, 0.4191, 0.6149], ["H", "2i", 0.191, 0.8854, 0.607], ["H", "2i", 0.1661, 0.7916, 0.1073], ["H", "2i", 0.1787, 0.7336, 0.0119], ["H", "2i", 0.1793, 0.6186, 0.413], ["H", "2i", 0.1981, 0.4857, 0.9495], ["H", "2i", 0.3086, 0.15, 0.8836], ["H", "2i", 0.3236, 0.208, 0.14], ["H", "2i", 0.3336, 0.7014, 0.8971], ["H", "2i", 0.4333, 0.2504, 0.9773], ["H", "2i", 0.4305, 0.384, 0.7382], ["H", "2i", 0.4363, 0.6194, 0.7398], ["H", "2i", 0.4156, 0.7659, 0.3818], ["H", "2i", 0.5108, 0.2776, 0.4885], ["H", "2i", 0.4724, 0.1331, 0.4046], ["P", "2i", 0.4821, 0.026, 0.7581], ["O", "2i", 0.0274, 0.8082, 0.5827], ["O", "2i", 0.0423, 0.3179, 0.5864], ["O", "2i", 0.0685, 0.3924, 0.2375], ["O", "2i", 0.0724, -0.0038, 0.2897], ["O", "2i", 0.0911, 0.769, 0.0465], ["O", "2i", 0.1918, 0.2131, 0.1093], ["O", "2i", 0.2829, 0.1668, 0.9419], ["O", "2i", 0.2613, 0.8226, 0.2087], ["O", "2i", 0.3088, 0.6468, 0.9551], ["O", "2i", 0.3484, 0.1349, 0.7827], ["O", "2i", 0.3228, 0.6208, 0.4099], ["O", "2i", 0.3976, 0.7915, 0.7967], ["O", "2i", 0.4498, 1.0001, 0.6595], ["O", "2i", 0.4061, 0.2022, 0.4356], ["O", "2i", 0.4705, 0.5234, 0.7061]], "relaxed_in": "r²SCAN+rVV10", "starting_structure": "a measured one from the Crystallography Open Database"}, "values": {"r²SCAN_gap_without_the_coupling_eV": 5.62, "r²SCAN_gap_with_the_coupling_eV": 5.62, "valence_top_at": "near k = (0.04, 0.12, 0.42)", "conduction_bottom_at": "Γ", "valence_spin_splitting_meV": 0, "valence_spin_splitting_coefficient_α_eV_Å": 0, "conduction_spin_splitting_meV": 0, "conduction_spin_splitting_coefficient_α_eV_Å": 0}, "ground_state": {"method": "r²SCAN+rVV10", "program": "dft", "energy_above_hull_meV_per_atom": 2, "magnetic_order": "none"}, "notes_on_the_results": {"notes": ["Without the coupling, neither edge is a threefold level that lies clear of the other bands, so no split-off energy is given."]}, "run_times": {"this_property": ["r²SCAN single point, 2 runs (79 atoms): 24 s (24 k-points) and 48 s (72 k-points) on 16 vCPUs (Intel Xeon).", "r²SCAN single point with band energies, 2 runs (79 atoms, 24 k-points): 34 s (bands at 22 k-points) and 51 s (bands at 67 k-points) on 16 vCPUs (Intel Xeon).", "r²SCAN+SOC single point with band energies (79 atoms, 24 k-points, with a search for the band edges over many further k-points): 1.8 min on 16 vCPUs (Intel Xeon).", "Together these used 70 vCPU-minutes."]}}